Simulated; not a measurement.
{"formula": "ZnMnSiO5", "space_group": "P-1", "property": "band gap and magnetic moments under pressure", "method": {"name": "r²SCAN+U (U = 1.7 eV on Mn), from cells of slightly less and more volume with the shape and atoms relaxed, at 0 K", "program": "dft", "known_error": "In our tests of r²SCAN on nine mostly stiff crystals without moments, the gap's dE/d ln V was on average 1.0 eV from the measured one and its dE/dP 7 meV per GPa, though a soft crystal's error per GPa can be many times that, and those tests say nothing of a magnet's slopes."}, "notes": ["The remaining notes are on the crystal's structure and ground state.", "In our tests on oxides, the gap in r²SCAN with a U missed measured ones by 0.5 eV on average, and was about as often too wide as too narrow.", "r²SCAN+U can choose the wrong magnetic order, or give one to a crystal that really has none."], "caution": "Some of these results are doubtful; see the notes after them.", "values": {"gap_slope_with_pressure_meV_per_GPa": null, "gap_slope_with_log_volume_eV": null, "least_direct_gap_slope_with_log_volume_eV": null, "log_moment_slope_with_log_volume": 0.3, "hydrostatic_bulk_modulus_GPa": 115}, "structure": {"cell": {"a": 5.119, "b": 5.305, "c": 6.939, "alpha": 106.25, "beta": 106.08, "gamma": 102.44}, "sites": [["Zn", "2i", 0.2966, 0.6704, 0.2685], ["Mn", "1a", 0, 0, 0], ["Mn", "1b", 0, 0, 0.5], ["Si", "2i", 0.3161, 0.6623, 0.7622], ["O", "2i", 0.1167, 0.9537, 0.2636], ["O", "2i", 0.0669, 0.6583, 0.8691], ["O", "2i", 0.2504, 0.7984, 0.5773], ["O", "2i", 0.3153, 0.3434, 0.6496], ["O", "2i", 0.3719, 0.2036, 0.0523]], "relaxed_in": "r²SCAN+U (U = 1.7 eV on Mn)", "starting_structure": "a calculated one from the Alexandria database"}, "ground_state": {"method": "r²SCAN+U", "program": "dft", "energy_above_hull_meV_per_atom": 76, "band_gap_eV": 2.03, "magnetic_order": "antiferromagnetic"}, "notes_on_the_results": {"notes": ["With 2% less and more volume (steps of 0.02 in ln V), and the shape and atoms relaxed, in the same magnetic order, the pressure changes by +2.13 and −2.48 GPa, which is a bulk modulus of 115 GPa. Each 1% of volume changes a by 0.36%, b by 0.21% and c by 0.44%, and the angles too.", "The r²SCAN+U gap changes by +74 meV when squeezed and by −92 meV when stretched. Those make no single slope. The squeezed side alone gives a dE/d ln V of −3.68 eV and the stretched side −4.61, and neither counts as a result.", "The least direct gap changes by +63 meV when squeezed and by −131 meV when stretched. Those make no single slope. The squeezed side alone gives a dE/d ln V of −3.16 eV and the stretched side −6.57, and neither counts as a result.", "The integral of the spin density's size, which is 0.41 μB per atom, changes by −0.56% when squeezed and by +0.62% when stretched, so d ln m/d ln V is 0.30.", "The remaining notes are on the crystal's structure and ground state.", "The crystal's relaxation moved far from the starting structure."]}, "run_times": {"this_property": ["r²SCAN+U relaxation in a fixed cell, 11 runs (32 atoms, 140 k-points, spin-polarised): from 55 s (4 steps) to 99 s (6 steps) on 16 vCPUs (AMD EPYC), summing to 14 min.", "r²SCAN+U single point with band energies, 3 runs (32 atoms, 140 k-points, spin-polarised): from 51 s (bands at 70 k-points) to 79 s (bands at 69 k-points) on 16 vCPUs (AMD EPYC), summing to 3.1 min.", "Together these used 4.5 vCPU-hours."]}}